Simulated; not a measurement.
{"formula": "YbHgO2", "space_group": "R-3m", "property": "relaxed structure and formation energy", "method": {"name": "r²SCAN", "program": "our DFT code", "known_error": "On oxides and halides in our tests, it missed measured formation enthalpies by 0.07 eV per atom and volumes by 1% on average. Its competing phases and elements may have used any of our builds. Put on one zero, their energies agreed within 0.13 meV per atom in nine of ten, but about one magnetic run in fifty ended in another state."}, "notes": ["A learned potential took the relaxation's first steps, and DFT finished it. No distortion of lower symmetry was looked for, except any that an order of spins or orbitals brings, so the crystal may be unstable against one.", "The values with spin–orbit coupling rest on a further run, with no atom moved and the spins started along c. All the others leave it out. In our tests on six compounds, our DFT code and VASP differed by 0.01 eV per atom on average in the coupling's effect on the formation energy.", "The hull is built from a list of measured and predicted phases of these elements, in the same method. Most of those were relaxed by a learned potential and then loosely by DFT, which in a few left the potential's cell as it was.", "The states at the Fermi level are averaged over about 0.1 eV.", "The formation energy is relative to fcc Yb, solid Hg and O₂ molecules.", "Our list of phases has no other structure of this formula, so none was compared.", "r²SCAN binds trivalent Yb too weakly, by about 0.6 eV for each Yb atom beyond its usual error, and divalent YbCl₂ by 0.4, in our tests against measurement. It also puts Yb's filled 4f levels too high, which narrows the gap of a compound of divalent Yb or closes it.", "r²SCAN can give a metal moments that are too large, or that the real one lacks, and can choose the wrong order."], "caution": "Some of these results are doubtful; see the notes after them.", "values": {"formation_energy_eV_per_atom": -2.076, "energy_above_hull_meV_per_atom": 193, "cohesive_energy_eV_per_atom": 4.12, "band_gap_eV": 0.0, "states_at_fermi_level_per_eV_per_atom": 0.39, "unenhanced_sommerfeld_coefficient_mJ_per_K2_per_mol_of_atoms": 0.91, "density_g_per_cm3": 9.98, "volume_Å3_per_atom": 16.88, "magnetic_order": "antiferromagnetic", "kind_of_order_is_decided_in_this_method": true, "net_moment_μB_per_formula_unit": 0.0, "formation_energy_with_spin_orbit_eV_per_atom": -2.099, "band_gap_with_spin_orbit_eV": 0.0, "states_at_fermi_level_with_spin_orbit_per_eV_per_atom": 0.41, "dimensions_of_bonding": 3, "is_polar": false, "nearest_neighbours_Å": {"Yb–O": 2.25, "Hg–O": 2.27}, "neighbours": {"Yb": "6 O at 2.25 Å [YbO₆ octahedron, angles 81 to 99°]", "Hg": "2 O at 2.27 Å (180° apart)", "O": "3 Yb at 2.25 Å and 1 Hg at 2.27 Å"}, "shortest_distances_of_other_pairs_Å": {"Yb–Yb": 3.42, "Hg–Hg": 3.42, "Yb–Hg": 3.88}, "lowest_mixture_of_other_formulas": [{"formula": "Yb2O3", "space_group": "Ia-3", "share_of_atoms": 0.625, "formation_energy_eV_per_atom": -3.469, "structure_is_from": "the Materials Project"}, {"formula": "HgO", "space_group": "Pnma", "share_of_atoms": 0.25, "formation_energy_eV_per_atom": -0.403, "structure_is_from": "the Materials Project"}, {"formula": "Hg", "share_of_atoms": 0.125}], "energy_above_that_mixture_meV_per_atom": 193}, "structure": {"cell": {"a": 3.416, "c": 20.039}, "sites": [["Yb", "3a", 0, 0, 0], ["Hg", "3b", 0, 0, 0.5], ["O", "6c", 0, 0, 0.3869]], "relaxed_in": "r²SCAN", "before_relaxation": {"source": "a calculated one from the Alexandria database", "space_group": "R-3m", "cell": {"a": 3.577, "c": 18.745}, "sites": [["Yb", "3a", 0, 0, 0], ["Hg", "3b", 0, 0, 0.5], ["O", "6c", 0, 0, 0.3932]]}}, "notes_on_the_results": {"notes": ["Through its 6 O, Yb shares edges with 6 Yb. That count leaves out Hg.", "The relaxed crystal is itself among the listed phases, one built by analogy with a form of CaHgO₂.", "With an open 4f shell on Yb, the crystal may really have a gap: in our tests r²SCAN left none in NaYbS₂, to which HSE06 gave 2.2 eV."]}, "run_times": {"relaxation_and_ground_state": ["The learned potential PET-MAD, first guess at the structure, which DFT may not use (4 atoms): 10 s on 4 vCPUs (AMD EPYC).", "Our DFT code, r²SCAN single point, 14 runs: from 4 s (4 atoms, 256 k-points, spin-polarised, light settings) to 20 s (4 atoms, 1,600 k-points, spin-polarised, light settings) on 4 vCPUs, summing to 2.1 min.", "Our DFT code, r²SCAN single point, 4 runs (spin-polarised): from 16 s (16 atoms, 108 k-points, light settings) to 1.8 min (16 atoms, 800 k-points) on 16 vCPUs, summing to 2.6 min.", "Our DFT code, r²SCAN relaxation, 2 runs (4 atoms, spin-polarised): 20 s (578 k-points, 5 steps) and 26 s (500 k-points, 9 steps) on 4 vCPUs (Intel Xeon).", "Our DFT code, r²SCAN relaxation (4 atoms, 3,200 k-points, spin-polarised, 5 steps): 12 s on 16 vCPUs (AMD EPYC).", "Our DFT code, r²SCAN single point with band energies (16 atoms, 800 k-points, bands at 267 k-points, spin-polarised): 2.0 min on 16 vCPUs (Intel Xeon).", "Our DFT code, r²SCAN single point with density of states (16 atoms, 72 k-points, 576-point k-mesh for the density of states, spin-polarised): 22 s on 16 vCPUs (AMD EPYC).", "Our DFT code, r²SCAN+SOC single point with density of states (16 atoms, 72 k-points, 576-point k-mesh for the density of states): 88 s on 16 vCPUs (Intel Xeon).", "Together these used 2.0 vCPU-hours."]}}